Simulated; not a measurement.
{"formula": "AgPu(PO4)2", "space_group": "P-1", "property": "magnetic ground state among collinear orders", "method": {"name": "r²SCAN", "program": "dft", "known_error": "On compounds of Ce, Yb and the actinides in our tests, it told rightly whether a magnet has a net moment or is an antiferromagnet in 29 of 41, and gave moments to 30 of 43 that have no magnetic order."}, "notes": ["The moments are spins alone, and a site's is that within a sphere whose radius is about 0.4 of its atom's shortest bond.", "A label such as O1 counts that element's sites, in the structure's order.", "A partly filled 5f shell has several states in r²SCAN, and a calculation can end in one that is up to 0.1 eV per atom above the lowest, with another gap and another ranking of the magnetic orders. An order of the 5f electrons can distort a crystal far more here than it really does: in our tests it strained a cubic one by 3.5%.", "The moments on plutonium are the spins alone, without the orbital moment, which opposes the spin and is usually as large or larger. The real moments on plutonium, and their order, may be quite different, or they may vanish.", "r²SCAN puts the filled 5f levels of plutonium too high and the empty ones too low, so the real gap may be much wider than r²SCAN's, as it was by 1.5 to 2 eV in our tests of three dioxides."], "caution": "Some of these results are doubtful; see the notes after them.", "structure": {"cell": {"a": 4.737, "b": 5.516, "c": 7.557, "alpha": 78.86, "beta": 87.11, "gamma": 65.58}, "sites": [["Ag", "1a", 0, 0, 0], ["Pu", "1b", 0, 0, 0.5], ["P", "2i", 0.3607, 0.3115, 0.737], ["O", "2i", 0.2287, 0.2531, 0.9181], ["O", "2i", 0.2638, 0.2117, 0.5837], ["O", "2i", 0.2749, 0.8416, 0.254], ["O", "2i", 0.2784, 0.6174, 0.6818]], "relaxed_in": "r²SCAN", "starting_structure": "a calculated one from the Alexandria database"}, "values": {"magnetic_order": "antiferromagnetic", "kind_of_order_is_decided_in_this_method": true, "net_moment_μB_per_formula_unit": 0.0, "site_moments_μB": {"Ag": [0.49, -0.49], "Pu": [3.55, -3.55], "O1": [0.08, -0.08], "O3": [0.08, -0.08]}, "list_of_orders": [{"order": "the ground state's order (spins opposed in all of the Ag–Pu pairs at 3.78 Å, all of the Ag–Ag pairs at 4.74 Å and all at 5.52 Å)", "energy_meV_per_magnetic_atom": -3.3}, {"order": "spins opposed in all of the Ag–Pu pairs at 3.78 Å, all of the Ag–Ag pairs at 4.74 Å and none at 5.52 Å", "energy_meV_per_magnetic_atom": -1.9}, {"order": "Ag opposed to Pu (spins opposed in all of the Ag–Pu pairs at 3.78 Å, none of the Ag–Ag pairs at 4.74 Å and none at 5.52 Å)", "energy_meV_per_magnetic_atom": -1.7}, {"order": "parallel spins", "energy_meV_per_magnetic_atom": 0}]}, "ground_state": {"method": "r²SCAN", "program": "dft", "energy_above_hull_meV_per_atom": 45}, "notes_on_the_results": {"notes": ["By their coarse meshes of k-points, the list's energies can be several meV off.", "The crystal's relaxation began in space group C2/m with 12 atoms in the primitive cell, and didn't keep that symmetry.", "Spins are opposed in all of the Ag–Pu pairs at 3.78 Å and in all of the Ag–Ag pairs at 4.74 Å. The spins form alternating (−1 1 2) layers, 2.3 Å apart.", "This is the lowest state found from 26 collinear starts. The list's distances and energies, per Ag or Pu atom, are from rougher runs with fewer k-points, on one structure close to the final one. With the two compared states relaxed and with the full k-points, this state lies 2.9 meV per Ag or Pu atom below parallel spins. The list leaves out further states.", "Parallel spins end 98 meV per Ag or Pu atom lower from a later start than from their first one, which may come from another structure, other moments or another filling of the orbitals. Much of that gain may come from another filling of the f orbitals, and not from the atoms' moves.", "Its bands and formation energy have no values with spin–orbit coupling, since the run with it ended with other moments than the run without, which may or may not be the coupling's doing.", "The sizes of their spin moments in μB with the coupling, and in brackets without it, are: Ag 0.49 (0.49), Pu 3.39 (3.55)."]}}